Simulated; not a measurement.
{"formula": "Zr2Cu2Au", "space_group": "P4/mbm", "property": "relaxed structure and formation energy", "method": {"name": "r²SCAN", "program": "our DFT code", "known_error": "On alloys and other crystals with few anions or none in our tests, it missed measured formation enthalpies by 0.05 eV per atom and volumes by 1.5% on average. Its competing phases and elements may have used any of our builds. Put on one zero, their energies agreed within 0.13 meV per atom in nine of ten, but about one magnetic run in fifty ended in another state."}, "notes": ["A learned potential took the relaxation's first steps, and DFT finished it. No distortion of lower symmetry was looked for, except any that an order of spins or orbitals brings, so the crystal may be unstable against one.", "The values with spin–orbit coupling rest on a further run, with no atom moved. All the others leave it out. In our tests on six compounds, our DFT code and VASP differed by 0.01 eV per atom on average in the coupling's effect on the formation energy.", "The hull is built from a list of measured and predicted phases of these elements, in the same method. Most of those were relaxed by a learned potential and then loosely by DFT, which in a few left the potential's cell as it was.", "In our tests the cohesive energies of 22 transition metals missed by 0.4 eV per atom on average, and a compound carries its elements' errors in proportion.", "The states at the Fermi level are averaged over about 0.1 eV.", "The formation energy is relative to ω-Zr (lower in r²SCAN than its usual form), fcc Cu and fcc Au.", "Our list of phases has no other structure of this formula, so none was compared."], "values": {"formation_energy_eV_per_atom": -0.327, "energy_above_hull_meV_per_atom": 22, "cohesive_energy_eV_per_atom": 4.85, "band_gap_eV": 0.0, "states_at_fermi_level_per_eV_per_atom": 0.91, "unenhanced_sommerfeld_coefficient_mJ_per_K2_per_mol_of_atoms": 2.15, "density_g_per_cm3": 9.85, "volume_Å3_per_atom": 17.08, "magnetic_order": "none", "formation_energy_with_spin_orbit_eV_per_atom": -0.344, "band_gap_with_spin_orbit_eV": 0.0, "states_at_fermi_level_with_spin_orbit_per_eV_per_atom": 0.92, "dimensions_of_bonding": 3, "is_polar": false, "nearest_neighbours_Å": {"Cu–Cu": 2.44, "Zr–Cu": 2.67, "Cu–Au": 2.73}, "neighbours": {"Zr": "6 Cu (2 at 2.67 and 4 at 2.74 Å), 4 Au at 3.12 Å and 7 Zr (1 at 3.36, 2 at 3.58 and 4 at 3.61 Å)", "Cu": "1 Cu at 2.44 Å, 6 Zr (2 at 2.67 and 4 at 2.74 Å) and 2 Au at 2.73 Å", "Au": "4 Cu at 2.73 Å and 8 Zr at 3.12 Å"}, "shortest_distances_of_other_pairs_Å": {"Au–Au": 3.58}, "lowest_mixture_of_other_formulas": [{"formula": "ZrAu", "space_group": "P4/nmm", "share_of_atoms": 0.4, "formation_energy_eV_per_atom": -0.599, "structure_is_by_analogy": true}, {"formula": "Zr3Cu8", "space_group": "Pnma", "share_of_atoms": 0.339, "formation_energy_eV_per_atom": -0.181, "structure_is_from": "the Materials Project"}, {"formula": "Zr7Cu10", "space_group": "Cmce", "share_of_atoms": 0.262, "formation_energy_eV_per_atom": -0.183, "structure_is_from": "the Materials Project"}], "energy_above_that_mixture_meV_per_atom": 22}, "structure": {"cell": {"a": 6.902, "c": 3.585}, "sites": [["Zr", "4g", 0.172, 0.672, 0], ["Cu", "4h", 0.3748, 0.8748, 0.5], ["Au", "2b", 0, 0, 0.5]], "relaxed_in": "r²SCAN", "before_relaxation": {"source": "a calculated one from the Alexandria database", "space_group": "P4/mbm", "cell": {"a": 6.969, "c": 3.606}, "sites": [["Zr", "4g", 0.1715, 0.6715, 0], ["Cu", "4h", 0.3747, 0.8747, 0.5], ["Au", "2b", 0, 0, 0.5]]}}, "notes_on_the_results": {"notes": ["The relaxed crystal is itself among the listed phases, one built by analogy with a form of Zr₂Ni₂Au.", "No lower state came from starting with parallel or opposed spins."]}, "run_times": {"relaxation_and_ground_state": ["The learned potential PET-MAD, first guess at the structure, which DFT may not use (10 atoms): 15 s on 4 vCPUs (AMD EPYC).", "Our DFT code, r²SCAN single point, 15 runs: from 10 s (10 atoms, 180 k-points, light settings) to 43 s (20 atoms, 96 k-points, spin-polarised, light settings) on 4 vCPUs (AMD EPYC), summing to 6.4 min.", "Our DFT code, r²SCAN single point, 2 runs (20 atoms, 96 k-points, spin-polarised, light settings): 16 to 19 s each on 16 vCPUs (AMD EPYC).", "Our DFT code, r²SCAN relaxation (10 atoms, 216 k-points, 6 steps): 24 s on 4 vCPUs (AMD EPYC).", "Our DFT code, r²SCAN single point with band energies (10 atoms, 252 k-points, bands at 148 k-points): 12 s on 16 vCPUs (AMD EPYC).", "Our DFT code, r²SCAN single point with density of states (10 atoms, 108 k-points, 864-point k-mesh for the density of states): 24 s on 4 vCPUs (AMD EPYC).", "Our DFT code, r²SCAN+SOC single point with density of states (10 atoms, 108 k-points, 864-point k-mesh for the density of states): 22 s on 16 vCPUs (AMD EPYC).", "Together these used 48 vCPU-minutes."]}}